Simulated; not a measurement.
{"film": "amorphous In–Ga oxide (In:Ga = 1:5)", "defect": "one added H", "method": "Plane-wave PAW DFT in VASP 6.6.1, with the potentials In_d, Ga_d_GW, Zn, O and H, at 450 eV, in a periodic amorphous cell of about 72 metal atoms, made self-consistent at the one k-point (¼, ¼, ¼). Each run begins with a rough one in PBEsol, which in a charged cell gives a BRMIX warning, as it starts from neutral atoms. Every run is a single point at a structure that r²SCAN relaxed in our DFT code, in a cell that a learned potential had quenched. A defect's structure is a minimum from a search about one site. It needn't be the lowest there, nor its charge the stable one. The cell has one defect for about 100 O, and a uniform background cancels any charge. Its O are matched to the perfect film's by the least movement, which also names any vacant site, and a distance from the defect is from the nearest of that site and its H. The O K edge is the absorption of X-rays by one O's 1s electron, in the dipole approximation, as the mean of three polarisations. The cell is made self-consistent, without spin, with a whole 1s electron or half of one taken from that O and from the cell, in the meta-GGA r²SCAN or LAK. With that density held, the empty levels are found at four special k-points. A line's energy is its level, plus the cost in total energy of the whole hole in the same functional, plus one constant for each method, which puts crystalline ZnO's highest peak at 537.6 eV, the median of seven published spectra, which span 1.1 eV. Lines are Gaussians, 1 eV wide at half height, and there are no vibrations or excitations of a second electron. Everything is for 528 to 548 eV. The edge is where the cross-section first reaches 0.25 Mb, the mean energy is weighted by it, and a peak is a maximum that stands out by 3% of the highest. An initial-state shift is the depth of r²SCAN's 1s level with no hole, less the mean in the perfect cell. For that, the levels of the half of the atoms that lie furthest from the defect are aligned with the perfect cell's. The O is the hydroxyl's, or at a vacancy the one within 4 Å whose level the vacancy changes most, up or down. It's compared with the O at the same site of the perfect film. A film's spectrum would be the mean over all its O. The initial-state shifts aren't corrected for the charged defect's periodic images or background. In, Ga and Zn count as bonded to O within 2.65, 2.35 and 2.5 Å, and to H within 2.45, 2.2 and 2.25, and H to O within 1.3.", "film's_making": "The film is modelled by 8 cubic, periodic and stoichiometric cells of 180 atoms, with no surface and no hydrogen of their own. A learned potential cooled each from a melt, at 10 K/ps from 1,900 to 700 K, at no pressure. r²SCAN relaxed the cells to zero pressure, though a cube keeps a shear stress of about 1 GPa, and aged them: it put a vacancy (neutral, and +2) or a proton at each O, or a hydride beside each metal atom, relaxed, undid that and relaxed again, and kept any form that was over 0.04 eV lower with no O–O or metal–metal bond. A wider search can still find lower ones. A sputtered or ALD film isn't made so, and its structure may differ.", "known_errors": "At three sites in r²SCAN with a whole hole, a 3×3×3 mesh in place of the four k-points changed the cross-section by 1% on average, and moved the edge and peaks by at most 0.1 eV, though a faint peak can come or go. No larger cell was tried, and no second code has repeated a spectrum.", "lab_check": "Six measured peaks of crystalline β-Ga₂O₃, In₂O₃ and Mg(OH)₂ were compared with our nearest ones. On the scale that we had fixed beforehand, from the highest peaks of ZnO and MgO, r²SCAN's with a whole hole were 1.0 eV off on average, or 30% of the peaks' spacing, which misses our bar of 15%. That matched different peaks of MgO, so after seeing the spectra we set the scale here on ZnO alone. On it the miss is 0.5 eV (15%) with a whole hole in either functional, which is no fresh test. Half a hole does as well on the oxides, but gives no separate first peak in the hydroxide. The heights weren't checked, and we found no measured spectrum of a film like these or of a defect.", "series": "O K edges: added H atoms in amorphous In–Ga oxide (In:Ga = 1:5)", "cell": {"name": "cell 4, site 73", "atoms_with_no_defect": "In12 Ga60 O108", "side_Å": 13.06, "film's_density_g/cm³": 5.5}, "charge": "+1", "hydrogen_is": "a hydroxyl", "atoms_within_4_Å_of_the_defect_or_described_below,_by_their_numbers_in_this_cell,_xyz_in_Å": "H 180: 0.00 0.00 0.00; O 149: 0.46 -0.13 0.87; O 118: -0.16 0.29 -1.53; Ga 69: 0.98 1.83 -1.23; Ga 63: 0.92 -1.16 -2.07; Ga 17: 2.11 -1.16 0.89; O 73: 0.89 2.52 0.49; In 2: -0.72 -1.43 2.27; Ga 61: 0.58 1.70 2.17; O 123: 2.05 -1.95 -0.82; Ga 51: -1.79 0.67 -2.51; O 74: -1.69 -2.60 0.69; O 177: -0.67 0.63 3.07; O 80: 2.55 0.99 -1.70; O 169: -0.39 -2.49 -2.16; O 111: 1.37 -2.11 2.23; O 114: -2.04 2.39 -1.96; O 98: 2.06 0.94 2.98; Ga 26: -1.12 -3.51 -0.76; O 144: 3.67 -0.22 0.81; O 130: -3.76 0.92 -0.39; O 147: 0.56 2.99 -2.55", "O": "atom 149", "is": "a hydroxyl's O", "neighbours_(and_how_many_O_each_metal_has)": "Ga at 1.95 Å (4 O), Ga at 2.24 Å (5 O), In at 2.24 Å (6 O); H at 0.995 Å", "from_the_defect_Å": 0.99, "in_the_perfect_film": "Ga at 1.85 Å (4 O), Ga at 1.99 Å (5 O), In at 2.25 Å (6 O)", "moved_from_there_Å": 0.19, "initial-state_shift_in_r²SCAN_eV": 0.87, "of_which_the_change_from_the_perfect_film_eV": 1.53, "absorption_in_the_perfect_film": {"cross-section_in_Mb_at_every_0.5_eV_from_528_eV": {"r²SCAN, whole hole": "0.00 0.00 0.00 0.00 0.00 0.01 0.05 0.15 0.31 0.56 0.85 0.93 0.91 0.85 0.74 0.65 0.66 0.70 0.61 0.51 0.62 0.78 0.80 0.81 0.78 0.69 0.63 0.60 0.52 0.42 0.39 0.39 0.36 0.33 0.33 0.35 0.36 0.32 0.31 0.33 0.34", "r²SCAN, half a hole": "0.00 0.00 0.00 0.00 0.01 0.03 0.08 0.16 0.33 0.56 0.71 0.79 0.90 0.88 0.77 0.74 0.84 0.86 0.67 0.60 0.70 0.78 0.86 0.96 0.98 0.94 0.93 0.84 0.65 0.56 0.54 0.49 0.42 0.41 0.43 0.43 0.39 0.37 0.38 0.38 0.39", "LAK, whole hole": "0.00 0.00 0.00 0.00 0.00 0.02 0.06 0.17 0.35 0.61 0.83 0.84 0.84 0.84 0.77 0.68 0.63 0.62 0.53 0.47 0.59 0.74 0.76 0.77 0.73 0.67 0.64 0.63 0.53 0.42 0.39 0.37 0.35 0.32 0.33 0.35 0.34 0.31 0.31 0.33 0.34"}, "peaks_in_eV_(and_Mb)": {"r²SCAN, whole hole": "533.4 (0.94), 536.5 (0.70), 539.6 (0.81), 545.8 (0.36)", "r²SCAN, half a hole": "534.2 (0.91), 536.3 (0.88), 539.8 (0.98), 545.3 (0.44)", "LAK, whole hole": "533.2 (0.86), 539.5 (0.77), 545.6 (0.35)"}, "edge_eV": {"r²SCAN, whole hole": 531.83, "r²SCAN, half a hole": 531.79, "LAK, whole hole": 531.73}, "mean_energy_eV": {"r²SCAN, whole hole": 538.63, "r²SCAN, half a hole": 538.98, "LAK, whole hole": 538.62}}, "absorption_with_the_defect": {"cross-section_in_Mb_at_every_0.5_eV_from_528_eV": {"r²SCAN, whole hole": "0.00 0.00 0.00 0.00 0.00 0.00 0.00 0.00 0.00 0.01 0.04 0.13 0.34 0.72 1.00 0.90 0.77 0.71 0.76 0.83 0.80 0.78 0.91 1.11 1.16 1.15 1.18 1.06 0.72 0.52 0.47 0.46 0.42 0.39 0.41 0.41 0.38 0.35 0.35 0.35 0.33", "r²SCAN, half a hole": "0.00 0.00 0.00 0.00 0.00 0.00 0.00 0.00 0.00 0.02 0.06 0.14 0.33 0.61 0.75 0.76 0.76 0.72 0.72 0.72 0.77 0.71 0.60 0.70 0.91 1.03 1.29 1.60 1.45 1.05 0.83 0.70 0.59 0.59 0.60 0.53 0.46 0.46 0.46 0.43 0.40", "LAK, whole hole": "0.00 0.00 0.00 0.00 0.00 0.00 0.00 0.00 0.00 0.01 0.04 0.13 0.35 0.69 0.94 0.88 0.81 0.79 0.81 0.79 0.71 0.70 0.87 1.06 1.07 1.08 1.14 1.06 0.73 0.50 0.46 0.47 0.45 0.41 0.41 0.41 0.38 0.34 0.34 0.34 0.31"}, "peaks_in_eV_(and_Mb)": {"r²SCAN, whole hole": "535.1 (1.00), 537.6 (0.83), 541.0 (1.18)", "r²SCAN, half a hole": "538.1 (0.77), 541.6 (1.61)", "LAK, whole hole": "535.1 (0.95), 541.1 (1.14)"}, "edge_eV": {"r²SCAN, whole hole": 533.82, "r²SCAN, half a hole": 533.83, "LAK, whole hole": 533.8}, "mean_energy_eV": {"r²SCAN, whole hole": 539.88, "r²SCAN, half a hole": 540.58, "LAK, whole hole": 539.89}}, "change_from_the_perfect_film_eV": {"edge": {"r²SCAN, whole hole": 1.99, "r²SCAN, half a hole": 2.04, "LAK, whole hole": 2.07}, "mean energy": {"r²SCAN, whole hole": 1.25, "r²SCAN, half a hole": 1.59, "LAK, whole hole": 1.26}}, "run_times": ["r²SCAN ground state, with core levels and field gradients, in VASP, 2 runs (180 to 181 atoms): 505 to 686 s each on 16 vCPUs (AMD EPYC, Intel Xeon).", "r²SCAN single point with a core hole, and its absorption at that density, in VASP, 2 runs (180 to 181 atoms): 1,542 to 3,085 s each on 16 vCPUs (Intel Xeon).", "r²SCAN single point with half a core hole, and its absorption at that density, in VASP, 2 runs (180 to 181 atoms): 2,315 to 2,424 s each on 16 vCPUs (AMD EPYC).", "LAK single point with a core hole, and its absorption at that density, in VASP, 2 runs (180 to 181 atoms): 2,383 to 2,691 s each on 16 vCPUs (AMD EPYC, Intel Xeon).", "LAK ground state, with core levels and field gradients, in VASP, 2 runs (180 to 181 atoms): 755 to 1,005 s each on 16 vCPUs (AMD EPYC, Intel Xeon)."]}